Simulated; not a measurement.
{"reaction": "InCl2(OMe) → InHCl2 + HCHO", "what": "β-Hydride elimination from OMe in dichloro(methoxo)indium, in the gas", "ligands": {"OMe": "methoxo"}, "about": "Each species is calculated as one uncharged molecule in vacuum, in its lowest form found, whatever its form in a real solid, liquid or vapour. Molecules are chosen to fill series, and some have never been made.", "series": ["β-Hydride elimination from OMe in MCl2(OMe), in the gas", "β-Hydride elimination from X in InCl2X, in the gas", "β-Hydride elimination from OMe in In(OMe)Z2, in the gas"], "method": {"program": "The DFT code, in Gaussian basis sets, with all electrons and scalar relativity (X2C).", "structures": "Shapes, conformers and spins were searched with the learned potential OrbMol-v2. The lowest few of each spin were then relaxed in PBE0-D3(BJ), which also gave the harmonic vibrations. That used x2c-TZVPPall on C and H, and the energies' basis on other atoms.", "energies": "Single points on those structures, each with a search for lower electronic states, in x2c-TZVPPall (quadruple zeta from K on) with added diffuse functions, and with no counterpoise correction. Open shells are unrestricted, and so is a singlet where that lowers it. Each species has the spin that is lowest in ωB97M-V, which is the main method. ωB97M(2) is a double hybrid.", "CCSD(T)": "On restricted Hartree–Fock orbitals, in x2c-TZVPPall, plus MP2's change on going to x2c-QZVPPall with added diffuse functions. Hf to Hg instead have cc-pwCVTZ-PP and cc-pwCVQZ-PP, with core potentials. The valence is correlated, with any shells just under it, and the rest is frozen. It isn't extrapolated to a complete basis.", "thermal_terms": "An ideal gas at 1 bar, of rigid rotors with PBE0-D3(BJ)'s unscaled harmonic vibrations. The entropy of modes under about 100 cm⁻¹ is damped by Grimme's formula. Only one conformer counts, so entropies and free energies of floppy molecules are rough. All the methods share these terms, and the spin–orbit shift.", "charges_and_bond_orders": "Intrinsic charges and spin populations come from the DFT code's own form of intrinsic atomic orbitals, and bond orders are Wiberg–Mayer indices in similar orbitals.", "spin_orbit_coupling": "Its shift is that of self-consistent two-component PBE0, in a triple-zeta basis with spin–orbit core potentials on heavy atoms. A light degenerate radical has its first-order lowering instead, and a free F, Cl or Br atom has its hydride's shift plus that lowering (an atom's from the DFT code's built-in PBE atom)."}, "check_against_measurements": "This kind of step is unchecked, as the check had no such case. On 16 measured enthalpies of reductive elimination (of H2, CH4, SiH4 or a halogen, mostly from groups 13 and 14), ωB97M-V is off by a mean of 11 kJ/mol (3.7%), and passes the marks that were set beforehand.", "check_of_the_search": "Of 139 random reactions that were searched again, with 2.5 times the effort and other random starts, 0 of 263 species and 2 of 32 saddles came out over 4 kJ/mol lower. The largest fall in a barrier was 41 kJ/mol (13%). The reaction enthalpies moved by a mean of 0.1 kJ/mol (0.04%). That leaves out 1 whose repeat hadn't ended.", "products_less_reactants": {"enthalpy_at_298_K_kJ_per_mol": {"ωB97M-V": 89.0, "PBE0-D3(BJ)": 98.5, "r²SCAN-D4": 100.8, "ωB97M(2)": 93.8, "CCSD(T)": 92.0}, "agreement": "The 5 values agree on its sign. They span 12 kJ/mol, or 13% of ωB97M-V's.", "its_parts_kJ_per_mol": {"ωB97M-V electronic energy": 110.2, "spin–orbit shift": -0.2, "PBE0-D3(BJ) zero-point energy": -22.4, "heating to 298 K": 1.2}, "PBE0-D3(BJ)_entropy_at_298_K_J_per_mol_K": 142, "ωB97M-V_Gibbs_energy_at_1_bar_kJ_per_mol": {"298 K": 47, "500 K": 15, "700 K": -17}, "D3(BJ)_dispersion's_part_of_PBE0's_value_kJ_per_mol": 5.8}, "barrier": {"path": "One step, in the reactant's spin, in which a hydrogen moves from the ligand's β carbon to the centre, through a four-membered ring. No other mechanism was searched, and one may be faster.", "search": "It's the lowest found in 16 tries with the learned potential OrbMol-v2, refined in PBE0-D3(BJ). It was followed downhill to both sides in PBE0-D3(BJ) too.", "check_against_measurements": "This reaction counts as unchecked, as the check had too few cases like it. A check on 9 measured activation energies (of β-hydride elimination from alkyls of B, Al and Ga, and of the decay of SiH4, Si2H6 and GeH4) missed its marks, as only 5 gave a saddle in PBE0. With ωB97M-V added for such saddles, 9 of the same cases give one, and ωB97M-V is off by a mean of 10 kJ/mol (6.3%), and most on Si2H6, whose saddle lies under its products. Its changes between like molecules are 83% off, and too few are clear for a verdict.", "from_the_separate_reactants_to_the_saddle_without_tunnelling": {"enthalpy_at_298_K_kJ_per_mol": {"ωB97M-V": 135.3, "PBE0-D3(BJ)": 134.0, "r²SCAN-D4": 126.7, "ωB97M(2)": 139.4, "CCSD(T)": 140.0}, "agreement": "The 5 values agree on its sign. They span 13 kJ/mol, or 10% of ωB97M-V's.", "its_parts_kJ_per_mol": {"ωB97M-V electronic energy": 153.1, "spin–orbit shift": 0.0, "PBE0-D3(BJ) zero-point energy": -16.1, "heating to 298 K": -1.8}, "PBE0-D3(BJ)_entropy_at_298_K_J_per_mol_K": -17, "ωB97M-V_Gibbs_energy_at_1_bar_kJ_per_mol": {"298 K": 140, "500 K": 142, "700 K": 144}, "D3(BJ)_dispersion's_part_of_PBE0's_value_kJ_per_mol": -1.1}, "saddle_in_PBE0-D3(BJ)": {"imaginary_wavenumber_cm⁻¹": 624, "breaking": [{"bond": "C–H", "length_Å": 1.686, "order": 0.32}, {"bond": "In–O", "length_Å": 2.206, "order": 0.33}], "forming": [{"bond": "In–H", "length_Å": 1.839, "order": 0.49}], "moving_hydrogen's_intrinsic_charge_e": -0.15, "centre's_intrinsic_charge_e": 1.03, "atoms_Å": "In 0.000 0.000 0.000; Cl -1.006 -1.969 -0.632; Cl -0.987 2.078 0.005; C 2.495 -0.011 -0.001; O 1.901 0.165 -1.108; H 2.933 0.841 0.537; H 2.926 -0.990 0.249; H 1.355 -0.200 1.227"}}, "rates": {"method": "Transition-state theory for this one path, with no tunnelling or recrossing. It's capped where the step or its reverse would outrun the collisions of hard spheres 5 Å across. It's the forward rate alone, in the high-pressure limit, so a small molecule at a reactor's pressure can be far slower, and a surface far faster. The rates aren't checked against measurements, and an error of 10 kJ/mol changes one 8-fold at 300 °C. The methods share their entropies, whose error can be tenfold too, and isn't in the spread.", "200 °C": {"log10_of_the_rate_per_s": {"ωB97M-V": -2.7, "PBE0-D3(BJ)": -2.5, "r²SCAN-D4": -1.7, "ωB97M(2)": -3.1, "CCSD(T)": -3.2}, "spread_across_methods_in_powers_of_ten": 1.5, "in_ωB97M-V": {"set_by": "the saddle", "ΔH_kJ_per_mol": 135, "log10_of_the_prefactor_of_exp(−ΔH/RT)_per_s": 12.2}}, "300 °C": {"log10_of_the_rate_per_s": {"ωB97M-V": 0.0, "PBE0-D3(BJ)": 0.2, "r²SCAN-D4": 0.8, "ωB97M(2)": -0.3, "CCSD(T)": -0.4}, "spread_across_methods_in_powers_of_ten": 1.2, "in_ωB97M-V": {"set_by": "the saddle", "ΔH_kJ_per_mol": 135, "log10_of_the_prefactor_of_exp(−ΔH/RT)_per_s": 12.4}}, "400 °C": {"log10_of_the_rate_per_s": {"ωB97M-V": 2.0, "PBE0-D3(BJ)": 2.1, "r²SCAN-D4": 2.7, "ωB97M(2)": 1.7, "CCSD(T)": 1.6}, "spread_across_methods_in_powers_of_ten": 1.0, "in_ωB97M-V": {"set_by": "the saddle", "ΔH_kJ_per_mol": 135, "log10_of_the_prefactor_of_exp(−ΔH/RT)_per_s": 12.5}}}, "species": [{"species": "InCl2(OMe)", "name": "dichloro(methoxo)indium", "formula": "CH3Cl2InO", "spin": "singlet", "starts_relaxed": {"by the learned potential": 24, "by DFT, until clearly higher": 3}, "in_PBE0-D3(BJ)": {"bonds_to_the_centre": [{"ligand": "Cl", "count": 1, "distances_Å": {"In–Cl": 2.31}, "bond_order": 0.9, "relaxed_force_constant_N_per_m": 215, "ligand's_intrinsic_charge_e": -0.37}, {"ligand": "Cl", "count": 1, "distances_Å": {"In–Cl": 2.292}, "bond_order": 0.94, "relaxed_force_constant_N_per_m": 232, "ligand's_intrinsic_charge_e": -0.34}, {"ligand": "OMe", "count": 1, "distances_Å": {"In–O": 1.957}, "bond_order": 0.8, "relaxed_force_constant_N_per_m": 317, "ligand's_intrinsic_charge_e": -0.44}], "angles_degrees": {"Cl–In–Cl": [121], "Cl–In–O": [118, 121]}, "centre's_charge_e": {"intrinsic": 1.15, "Bader": 1.7}, "dipole_moment_D": 1.38, "highest_filled_level_eV": -8.24, "orbital_gap_eV": 5.68, "zero_point_energy_kJ_per_mol": 113.8, "entropy_at_298_K_J_per_mol_K": 389, "strongest_harmonic_infrared_bands_[cm⁻¹,km/mol]": [[392, 74], [562, 59], [1099, 198], [3007, 76], [3071, 31]], "atoms_Å": "In 0.000 0.000 0.000; Cl -0.884 -1.982 0.790; Cl -1.306 1.549 -1.072; C 2.746 -0.621 0.898; O 1.903 0.343 0.302; H 3.429 -0.107 1.580; H 3.342 -1.132 0.135; H 2.207 -1.383 1.471"}}, {"species": "InHCl2", "name": "dichlorohydridoindium", "formula": "HCl2In", "spin": "singlet", "starts_relaxed": {"by the learned potential": 16, "by DFT, until clearly higher": 3}, "in_PBE0-D3(BJ)": {"bonds_to_the_centre": [{"ligand": "H", "count": 1, "distances_Å": {"In–H": 1.695}, "bond_order": 0.89, "relaxed_force_constant_N_per_m": 211, "ligand's_intrinsic_charge_e": -0.16}, {"ligand": "Cl", "count": 2, "distances_Å": {"In–Cl": 2.314}, "bond_order": 0.92, "relaxed_force_constant_N_per_m": 215, "ligand's_intrinsic_charge_e": -0.38}], "angles_degrees": {"Cl–In–Cl": [112], "Cl–In–H": [124]}, "centre's_charge_e": {"intrinsic": 0.91, "Bader": 1.44}, "dipole_moment_D": 2.55, "highest_filled_level_eV": -8.94, "orbital_gap_eV": 6.95, "zero_point_energy_kJ_per_mol": 21.4, "entropy_at_298_K_J_per_mol_K": 312, "strongest_harmonic_infrared_bands_[cm⁻¹,km/mol]": [[360, 161], [378, 42], [465, 40], [1901, 87]], "atoms_Å": "In 0.000 0.000 0.000; H -1.133 -0.720 -1.036; Cl 2.252 -0.532 0.026; Cl -0.516 1.632 1.557"}}, {"species": "HCHO", "name": "formaldehyde", "formula": "CH2O", "smiles": "C=O", "spin": "singlet"}], "run_times": ["search over shapes, conformers and spins, with the learned potential OrbMol-v2, 3 runs (4 to 8 atoms): 12 to 30 s each on 4 vCPUs (AMD EPYC, Intel Xeon).", "PBE0-D3(BJ) relaxations and vibrations, in the DFT code, 3 runs (4 to 8 atoms): 8 to 623 s each on 4 vCPUs (AMD EPYC).", "single points in four functionals, with PBE0's charges and bond orders, in the DFT code, 4 runs (4 to 8 atoms): 11 to 98 s each on 4 vCPUs (AMD EPYC).", "PBE0 single points without and with spin–orbit coupling, in the DFT code, 4 runs (4 to 8 atoms): 3 to 18 s each on 4 vCPUs (AMD EPYC).", "CCSD(T) in a triple-zeta basis, and MP2 in a quadruple-zeta one, in the DFT code, 2 runs (8 atoms): 34 to 38 s each on 16 vCPUs (AMD EPYC).", "CCSD(T) in a triple-zeta basis, and MP2 in a quadruple-zeta one, in the DFT code (4 atoms): 13 s on 8 vCPUs (AMD EPYC).", "CCSD(T) in a triple-zeta basis, and MP2 in a quadruple-zeta one, in the DFT code (4 atoms): 4 s on 4 vCPUs (AMD EPYC).", "search for the saddle point, with the learned potential OrbMol-v2 (8 atoms): 115 s on 4 vCPUs (AMD EPYC).", "PBE0-D3(BJ) saddle search and vibrations, in the DFT code (8 atoms): 777 s on 4 vCPUs (AMD EPYC)."]}